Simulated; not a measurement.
{"formula": "C10H23N2O2PS2", "space_group": "P-1", "property": "Bader charges", "method": {"name": "r²SCAN+rVV10, with Bader's analysis of the density", "program": "our DFT code", "known_error": "In our tests on over 100 crystals, our DFT code's and VASP's mean charges of an element differed by 0.01 e in the median, and by about 0.3 e at most, in perchlorates, where our DFT code's match a calculation with all the electrons."}, "notes": ["Sites are numbered by element in the order of the structure's list, and are given only where an element's atoms differ by 0.05 e or more.", "A Bader charge is not an oxidation state: in a salt it's usually smaller, and in an alloy it also counts how the atoms share the space.", "Our own script averages the atoms' charges, and gives any maximum of the density on a bond between two like atoms of a non-metal or metalloid to those atoms.", "The remaining notes are on the crystal's structure and ground state.", "In a crystal of molecules, the gap in r²SCAN+rVV10 was typically 35 to 45% narrower than by G₀W₀ in our tests."], "values": {"mean_charges_e": {"C": 0.19, "H": 0.07, "P": 3.34, "O": -1.37, "N": -1.45, "S": -0.56}, "charges_of_unlike_sites_e": {"C1": -0.03, "C2": 0.44, "C3": -0.01, "C4": -0.02, "C5": 0.41, "C6": -0.03, "C7": -0.01, "C8": 0.4, "C9": -0.02, "C10": 0.79, "H1": 0.01, "H2": 0.04, "H3": 0.02, "H4": 0.04, "H5": 0.01, "H6": 0.06, "H7": 0.03, "H8": 0.0, "H9": 0.01, "H10": 0.03, "H11": 0.01, "H12": 0.05, "H13": 0.02, "H14": 0.04, "H15": 0.0, "H16": 0.02, "H17": 0.45, "H18": 0.03, "H19": 0.49, "H20": 0.05, "H21": 0.03, "H22": 0.01, "H23": 0.05, "N1": -1.28, "N2": -1.62, "S1": -1.07, "S2": -0.05}, "mean_basin_volumes_Å3": {"C": 8.8, "H": 6.9, "P": 4.5, "O": 14.3, "N": 13.4, "S": 33.7}}, "structure": {"cell": {"a": 8.625, "b": 9.328, "c": 10.048, "alpha": 92.85, "beta": 100.74, "gamma": 94.84}, "sites": [["C", "2i", 0.003, 0.057, 0.1798], ["C", "2i", 0.0582, 0.214, 0.1709], ["C", "2i", 0.1814, 0.3391, 0.7077], ["C", "2i", 0.2023, 0.2677, 0.277], ["C", "2i", 0.2209, 0.4034, 0.8523], ["C", "2i", 0.2402, 0.8927, 0.4706], ["C", "2i", 0.3422, 0.3282, 0.9443], ["C", "2i", 0.3795, 0.8153, 0.5387], ["C", "2i", 0.399, 0.6776, 0.4589], ["C", "2i", 0.4007, 0.8659, 0.787], ["H", "2i", 0.0277, 0.9598, 0.721], ["H", "2i", 0.0801, 0.2328, 0.0691], ["H", "2i", 0.1004, 0.9787, 0.8989], ["H", "2i", 0.0981, -0.0097, 0.1669], ["H", "2i", 0.0956, 0.3996, 0.6452], ["H", "2i", 0.1127, 0.4085, 0.8935], ["H", "2i", 0.1302, 0.2278, 0.7063], ["H", "2i", 0.1294, 0.823, 0.4601], ["H", "2i", 0.1774, 0.2553, 0.3788], ["H", "2i", 0.2375, 0.3811, 0.2662], ["H", "2i", 0.2308, 0.9912, 0.5309], ["H", "2i", 0.2571, 0.9211, 0.37], ["H", "2i", 0.2885, 0.3384, 0.6643], ["H", "2i", 0.3, 0.2042, 0.2647], ["H", "2i", 0.293, 0.6012, 0.4477], ["H", "2i", 0.3003, 0.215, 0.9485], ["H", "2i", 0.3013, 0.681, 0.6815], ["H", "2i", 0.3673, 0.3802, 0.0467], ["H", "2i", 0.4012, 0.8816, 0.9899], ["H", "2i", 0.4163, 0.7017, 0.3574], ["H", "2i", 0.4521, 0.3315, 0.905], ["H", "2i", 0.5007, 0.6261, 0.51], ["H", "2i", 0.4882, 0.888, 0.5519], ["P", "2i", 0.221, 0.6822, 0.9174], ["O", "2i", 0.0664, 0.6948, 0.8066], ["O", "2i", 0.291, 0.5529, 0.8484], ["N", "2i", 0.3587, 0.7788, 0.6744], ["N", "2i", 0.3525, 0.8197, 0.9017], ["S", "2i", 0.1937, 0.6721, 0.1022], ["S", "2i", 0.4898, 0.9745, 0.2062]], "relaxed_in": "r²SCAN+rVV10", "starting_structure": "a measured one from the Crystallography Open Database"}, "ground_state": {"method": "r²SCAN+rVV10", "program": "our DFT code", "energy_above_hull_meV_per_atom": 104, "magnetic_order": "none"}, "notes_on_the_results": {"notes": ["The basins leave out 5% of the cell, where the density is under 0.001 electrons per bohr³."]}, "run_times": {"this_property": ["Our DFT code, r²SCAN+rVV10 single point with Bader charges (80 atoms, 60 k-points): 56 s on 16 vCPUs (Intel Xeon)."]}}